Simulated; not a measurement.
{"formula": "OsGe2", "space_group": "C2/m", "property": "relaxed structure and ground state", "method": {"name": "PBE0", "program": "dft", "in_general": "The crystal is relaxed with density functional theory in a plane-wave PAW code, using PBE0, a hybrid functional with a quarter of exact exchange, with spin. DFT starts from a learned potential's guess (PET-MAD or PET-OMat) where that lies near the starting structure, and from the starting structure too where the guess goes far. A few collinear magnetic orders are tried wherever a moment survives, and the relaxation keeps the starting symmetry unless such an order lowers it. All this is at 0 K, for perfectly ordered crystals, without zero-point energy, spin–orbit coupling, a Hubbard U or long-range dispersion forces. Here r²SCAN relaxes each crystal first and searches its magnetic orders. PBE0 then relaxes it again on a coarser k-mesh, and its energy is corrected to the usual mesh by the change that r²SCAN shows between the two. In HSE06, where we tested it, that leaves an error of about 2 meV per atom in an insulator, and up to 20 in a metal. Where both functionals give a crystal no moments and a gap of over 0.15 eV, and r²SCAN shows that the coarser mesh displaces its structure, that is corrected in the same way."}, "caution": "Some of these results are doubtful; see the notes after them.", "structure": {"cell": {"a": 8.983, "b": 3.08, "c": 7.691, "beta": 119.22}, "sites": [["Os", "4i", 0.1548, 0, 0.2011], ["Ge", "4i", 0.1432, 0, 0.5312], ["Ge", "4i", 0.3995, 0, 0.111]], "relaxed_in": "PBE0", "starting_structure": "a calculated one from the Materials Project", "before_relaxation": {"space_group": "C2/m", "cell": {"a": 9.001, "b": 3.114, "c": 7.716, "beta": 119.21}, "sites": [["Os", "4i", 0.1547, 0, 0.2014], ["Ge", "4i", 0.1439, 0, 0.532], ["Ge", "4i", 0.3987, 0, 0.1086]]}}, "values": {"volume_Å3_per_atom": 15.48, "density_g_per_cm3": 12.0, "formation_energy_eV_per_atom": -0.187, "band_gap_eV": 0.86, "least_direct_gap_eV": 1.49, "magnetic_order": "none"}, "notes_on_the_results": {"notes": ["Relaxed OsGe₂: space group C2/m, 6 atoms in the primitive cell, 15.48 Å³ per atom, 12.00 g/cm³", "Neighbours: Os has 8 Ge at 2.50 to 2.69 Å and 3 Os (1 at 2.98 and 2 at 3.08 Å). Ge1 has 3 Ge (1 at 2.38 and 2 at 2.68 Å) and 3 Os (2 at 2.50 and 1 at 2.59 Å). Ge2 has 5 Os (2 at 2.56, 1 at 2.61 and 2 at 2.69 Å) and 5 Ge (2 at 2.83, 1 at 3.03 and 2 at 3.08 Å).", "Formation energy: −0.187 eV per atom, from hcp Os (space group P6_3/mmc) and Ge (space group Fd-3m).", "Magnetism: no moments. No lower state with moments came from a search in r²SCAN, or from a start with high spins in PBE0.", "r²SCAN had relaxed the crystal to 15.70 Å³ per atom.", "Band gap (PBE0): 0.86 eV, indirect, from a point near k = (0, 0.46, 0) to a point near k = (0.9, 0.25, −0.03). The least direct gap is 1.49 eV, at a point near k = (0, 0.45, 0). Here k is in the reciprocal axes of the conventional cell. On this structure r²SCAN has no gap. PBE0 is meant for wide gaps. In our tests, those that it put under 5 eV were 0.5 eV too wide on average, though ZnO's and AgCl's were a little too narrow."], "on_the_method": {"caveats": ["Here k is in the reciprocal axes of the conventional cell. On this structure r²SCAN has no gap. PBE0 is meant for wide gaps. In our tests, those that it put under 5 eV were 0.5 eV too wide on average, though ZnO's and AgCl's were a little too narrow."]}}, "run_times": {"this_calculation": ["r²SCAN single point, 7 runs (6 atoms): from 4 s (135 k-points) to 24 s (1,080 k-points) on 4 vCPUs (AMD EPYC), summing to 91 s.", "r²SCAN relaxation (6 atoms, 450 k-points, 6 steps): 8 s on 16 vCPUs (AMD EPYC).", "PBE0 single point, 3 runs (6 atoms): from 11 s (180 k-points) to 22 s (135 k-points, spin-polarised) on 16 vCPUs, summing to 48 s.", "PBE0 single point (6 atoms, 135 k-points, spin-polarised): 2.7 min on 16 vCPUs (AMD EPYC).", "PBE0 relaxation (6 atoms, 135 k-points, 6 steps): 54 s on 16 vCPUs (AMD EPYC).", "r²SCAN single point with band energies, 2 runs (6 atoms, 525 k-points): 6 s (bands at 637 k-points) and 21 s (bands at 2,243 k-points) on 16 vCPUs.", "r²SCAN single point with band energies, 2 runs (6 atoms, 525 k-points): 6 s (bands at 15 k-points) and 7 s (bands at 23 k-points) on 4 vCPUs (AMD EPYC).", "PBE0 single point with band energies (6 atoms, 180 k-points, bands at 8 k-points): 26 s on 16 vCPUs (AMD EPYC).", "Together these used 94 vCPU-minutes."]}}